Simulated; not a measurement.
{"property": "formation energy and charge levels of a defect in a 2D semiconductor or insulator", "host": "monolayer WSe₂ (2H)", "formula": "WSe2", "defect": "Mn on a site of W", "symbol": "Mn_W", "series": ["Atoms on a site of W, in monolayer WSe₂, with what is put in changing", "Monolayers with Mn on the site of a cation, with the host changing", "Mn_W in monolayer WSe₂, with the biaxial strain changing"], "method": "Plane-wave PAW DFT in our DFT code, on a free-standing monolayer that repeats only in its plane, with no symmetry and no vibrations. r²SCAN+rVV10 made 79 rough relaxations in a cell of 48 sites at one k-point, from different sites, remade bonds, random moves and net spins, and from the lowest neutral shapes among 120 relaxations in the learned potential PET-MAD and in another. r²SCAN+rVV10 relaxed the lowest few at each charge in the main cell of 108 sites at Γ, and HSE06, which has no dispersion here, relaxed the lowest few of those, and each charge's shape at the next. r²SCAN+rVV10 also tried HSE06's lowest. rev-vdW-DF2 relaxed only r²SCAN+rVV10's lowest, or failing that HSE06's. Each of these three functionals has its own lattice, which is held. Forces were brought under 0.025 eV/Å. The charges from −2 to +2 were tried. The screened hybrid is a single point on HSE06's structure. It is r²SCAN with a share of exact exchange that follows the sheet's calculated screening, from 6% at short range to 100% at long range. Spin–orbit coupling is only in the values that name it, which are single points with any moment along the normal. Each listed charge's lowest state in the main cell was tested by our DFT code's search for lower electronic states. A charged cell is corrected to a lone defect by our own form of the dielectric-slab correction (after Komsa and others, Phys. Rev. X 4, 031044), with r²SCAN+rVV10's static polarisabilities and the far atoms' potentials.", "lab_check_and_known_error": "This kind missed its lab check for levels, sites and ionisation energies, and passed it for the type of doping. The levels were measured by tunnelling in Mo and W dichalcogenides on substrates, while these sheets are free, and are themselves uncertain by 0.1 to 0.35 eV. With spin–orbit shifts added, HSE06's one-electron levels missed 21 measured depths by 0.30 eV on average (14% of the gap, against a mark of 10%), mostly by being shallower, and ordered 87% of clearly different pairs rightly. Its charge transition levels missed 12 by 0.29 eV (15%), the screened hybrid's by 0.27 (14%), and both ordered only 55% rightly. HSE06 had the measured type of doping in 24 of 26 cases, and the site, shape or spin in 10 of 14, some of them measured on thicker crystals, and two hosts' ionisation energies missed by 3% on average. Before doubtful measurements were set aside those were 25 of 29, 10 of 15 and, for three hosts, 6%. No formation energy was checked against a measurement. In r²SCAN+rVV10, and mostly in Mo and W dichalcogenides, a cell about twice as large moved formation energies and levels by 0.02 eV on average (under 1% of the mean energy or gap), though a shallow carrier's can move by 0.2. In that functional VASP repeated 49 formation energies to 0.02 eV on average (0.7% of their mean size), and 99 levels to under 0.01 eV (0.3% of the gap). In 59 cases from across this kind, a search with three times the starts found an HSE06 state that was over 0.1 eV lower (4% of a typical gap) at 10 of 195 charges, by up to 0.85 eV, though at none in a Mo or W dichalcogenide.", "definitions": "A defect counts as named while its guests stay near their sites and no other atom leaves its own by most of a bond. Other defects of the same atoms, such as swaps, weren't searched in full. Charge transition levels are thermodynamic, between the lowest shapes and spins found at each charge, and include the weakly screened energy of charging a sheet in vacuum. Of the band gaps, only the screened hybrid's and G₀W₀'s have that energy too, so a level just beyond another method's edge (a negative depth) can be inside a free sheet's gap. The screened hybrid's depths can be a few tenths of an eV too large, as its gap is mostly wider than G₀W₀'s and lacks spin–orbit coupling. A substrate or a dielectric would narrow the gap, and make donors and acceptors shallower. A carrier spreads over the cell if its mean weight on the outer half of the atoms is over 60% of that on all. A charge that is only such a carrier isn't counted, and a method that doesn't hold a charge has no value for its levels. A defect that is positive at mid-gap acts as a donor, and one that is negative as an acceptor, while a neutral one may still be a deep trap. There two charges are given where a level lies within 0.1 eV, and a neutral defect's spread carrier counts as given up. The screening length is 2π times the in-plane polarisability. One-electron levels are Kohn–Sham eigenvalues above that method's valence band, aligned by the far atoms with no charge correction. They're among the ten bands on either side of the last filled one, less those that spread over the cell. Without spin or spin–orbit coupling each holds two electrons. HSE06's solid reservoirs have r²SCAN+rVV10's cells, which are scaled to its own minimum unless they hold layers, chains or molecules. In a limit that is rich in one of the host's elements, the monolayer sets the other's, and no further compound is considered. A method in which the monolayer is unstable against its elements has no such limits. Heights count from the bent sheet, and nearest atoms are in Å from the defect's middle, with z along the normal. Moments are Hirshfeld's. A small v is a vacancy.", "notes": ["The functionals differ over magnetic metals, and HSE06 suits them least, so formation energies from metallic Mn are less sure, though the levels don't rest on that. In HSE06, r²SCAN+rVV10 and rev-vdW-DF2 that metal has 4.0, 2.8 and 0.5 μB, and a cohesion of 2.3, 3.3 and 4.0 eV an atom.", "Mn_W(+1) has opposed moments in HSE06, which favours them, so it may be a broken-symmetry stand-in for the true spin state. Its largest moment is 3.1 μB there, and 2.2 in r²SCAN+rVV10.", "Mn_W(+1) ended with other moments in rev-vdW-DF2 than it started with.", "Mn_W(0) has opposed moments in HSE06, which favours them, so it may be a broken-symmetry stand-in for the true spin state. Its largest moment is 3.5 μB there, and 2.3 in r²SCAN+rVV10.", "Mn_W(0) ended with other moments in rev-vdW-DF2 than it started with.", "Mn_W(-1) has opposed moments in HSE06, which favours them, so it may be a broken-symmetry stand-in for the true spin state. Its largest moment is 3.5 μB there, and 2.5 in r²SCAN+rVV10.", "Mn_W(-2) has opposed moments in HSE06, which favours them, so it may be a broken-symmetry stand-in for the true spin state. Its largest moment is 3.6 μB there, and 2.8 in r²SCAN+rVV10.", "Mn_W(-2) has its Mn 0.00 Å from the site in r²SCAN+rVV10, from which rev-vdW-DF2 starts, against HSE06's 0.14.", "At the charge +2, r²SCAN+rVV10 didn't hold a further hole at the defect."], "host_values": {"lattice_constants_Å": {"HSE06": [3.287], "r²SCAN+rVV10": [3.299], "rev-vdW-DF2": [3.304]}, "bonds_in_HSE06_Å": {"W–Se": [2.52]}, "band_gap_eV": {"HSE06": 2.08, "screened hybrid": 2.58, "r²SCAN+rVV10": 1.7, "rev-vdW-DF2": 1.6, "r²SCAN+rVV10 with spin–orbit coupling": 1.41, "G₀W₀ from r²SCAN, on HSE06's structure": 2.35}, "valence_band_from_the_vacuum_eV": {"HSE06": -5.47, "screened hybrid": -5.77, "r²SCAN+rVV10": -5.34, "rev-vdW-DF2": -5.31, "r²SCAN+rVV10 with spin–orbit coupling": -5.09}, "static_screening_length_in_r²SCAN+rVV10_Å": 44.1, "formation_energy_eV_per_formula_unit": {"HSE06": -1.94, "r²SCAN+rVV10": -1.62, "rev-vdW-DF2": -1.48}}, "formation_energy_when_neutral_eV": {"from α-Mn and bcc W": {"HSE06": 2.01, "r²SCAN+rVV10": 1.37, "rev-vdW-DF2": 1.32}, "on the two limits": "They are lower bounds, since a guest's own compounds with the host's elements may form first, which can raise them by several eV.", "W-rich, with Mn from α-Mn": {"HSE06": 2.01, "r²SCAN+rVV10": 1.37, "rev-vdW-DF2": 1.32}, "Se-rich, with Mn from α-Mn": {"HSE06": 0.07, "r²SCAN+rVV10": -0.26, "rev-vdW-DF2": -0.16}}, "charge_with_the_Fermi_level_at_mid_gap": {"HSE06": "0", "screened hybrid": "0", "r²SCAN+rVV10": "0", "rev-vdW-DF2": "0"}, "charges_stable_within_the_gap": {"HSE06": [1, 0, -1], "screened hybrid": [1, 0, -1]}, "charge_transition_levels": [{"transition": "(+1/0)", "from_the_vacuum_eV": {"HSE06": -5.05, "screened hybrid": -4.94, "r²SCAN+rVV10": -4.99, "rev-vdW-DF2": -4.88, "r²SCAN+rVV10 with spin–orbit coupling": -4.97}, "above_the_valence_band_eV": {"HSE06": 0.42, "screened hybrid": 0.83, "r²SCAN+rVV10": 0.35, "rev-vdW-DF2": 0.43, "r²SCAN+rVV10 with spin–orbit coupling": 0.12}, "below_the_conduction_band_eV": {"HSE06": 1.65, "screened hybrid": 1.75, "r²SCAN+rVV10": 1.35, "rev-vdW-DF2": 1.17, "r²SCAN+rVV10 with spin–orbit coupling": 1.3}}, {"transition": "(0/-1)", "from_the_vacuum_eV": {"HSE06": -4.1, "screened hybrid": -4.12, "r²SCAN+rVV10": -4.12, "rev-vdW-DF2": -4.02, "r²SCAN+rVV10 with spin–orbit coupling": -4.11}, "above_the_valence_band_eV": {"HSE06": 1.37, "screened hybrid": 1.65, "r²SCAN+rVV10": 1.22, "rev-vdW-DF2": 1.3, "r²SCAN+rVV10 with spin–orbit coupling": 0.98}, "below_the_conduction_band_eV": {"HSE06": 0.7, "screened hybrid": 0.93, "r²SCAN+rVV10": 0.48, "rev-vdW-DF2": 0.3, "r²SCAN+rVV10 with spin–orbit coupling": 0.43}}, {"transition": "(-1/-2)", "from_the_vacuum_eV": {"HSE06": -3.21, "screened hybrid": -3.17, "r²SCAN+rVV10": -3.18, "rev-vdW-DF2": -3.04, "r²SCAN+rVV10 with spin–orbit coupling": -3.17}, "above_the_valence_band_eV": {"HSE06": 2.26, "screened hybrid": 2.59, "r²SCAN+rVV10": 2.17, "rev-vdW-DF2": 2.27, "r²SCAN+rVV10 with spin–orbit coupling": 1.92}, "below_the_conduction_band_eV": {"HSE06": -0.19, "screened hybrid": -0.02, "r²SCAN+rVV10": -0.46, "rev-vdW-DF2": -0.67, "r²SCAN+rVV10 with spin–orbit coupling": -0.51}}], "agreement_of_the_methods": "HSE06, r²SCAN+rVV10 and rev-vdW-DF2 agree on the sign of the formation energy from the elements, and span 0.69 eV, or 34% of the largest. HSE06, screened hybrid, r²SCAN+rVV10 and rev-vdW-DF2 agree on its charge at mid-gap. From the vacuum, the 4 functionals' (+1/0) levels span 0.17 eV, or 8% of HSE06's gap. From the vacuum, the 4 functionals' (0/-1) levels span 0.10 eV, or 5% of HSE06's gap. From the vacuum, the 4 functionals' (-1/-2) levels span 0.17 eV, or 8% of HSE06's gap.", "states": [{"charge": 1, "method": "HSE06", "net_spin_μB": 0, "structure": "One Mn lies on a site of W, with 6 Se at 2.48 Å and 6 W at 3.34 Å.", "largest_moments_μB": ["Mn 3.09", "W -0.29", "W -0.29", "W -0.29", "W -0.29", "W -0.29", "W -0.29"], "Bader_charges_e": ["Mn +0.96"], "one_electron_levels_in_the_gap_eV": {"HSE06": ["1.12 (×2): up, empty, 57% on W, 37% on Se, 6% on Mn", "1.20 (×3): up, empty, 57% on Se, 26% on W, 17% on Mn", "1.87: down, empty, 80% on W, 20% on Se"], "r²SCAN+rVV10 with spin–orbit coupling": ["0.52: empty", "0.55: empty", "0.64: empty", "0.88 (×2): empty", "1.27: empty"]}, "charge_correction_eV": 0.73, "nearest_atoms": ["Mn 0.00 0.00 0.00", "Se -1.63 -0.94 1.61", "Se -1.63 -0.94 -1.61", "Se 0.00 1.88 1.61", "Se 0.00 1.88 -1.61", "Se 1.63 -0.94 1.61", "Se 1.63 -0.94 -1.61", "W -1.67 2.89 0.00", "W 1.67 2.90 0.00", "W -3.34 0.00 0.00", "W -1.67 -2.89 0.00", "W 1.67 -2.89 0.00", "W 3.34 -0.01 0.00"], "next_states_found": [{"higher_by_eV": {"HSE06": 0.4}, "net_spin_μB": 2, "structure": "One Mn lies 0.16 Å sideways from a site of W, with 6 Se at 2.43 (×2) and 2.51 (×4) Å and 6 W at 3.21 (×2), 3.34 (×2) and 3.54 (×2) Å. Its moments are opposed (a broken-symmetry state), so this isn't a true gap between multiplets."}, {"higher_by_eV": {"HSE06": 0.92}, "net_spin_μB": 0, "structure": "One Mn lies on a site of W, with 6 Se at 2.42 Å and 6 W at 3.29 Å."}]}, {"charge": 0, "method": "HSE06", "net_spin_μB": 1, "structure": "One Mn lies 0.15 Å sideways from a site of W, with 6 Se at 2.47 (×4) and 2.68 (×2) Å and 6 W at 3.23 (×2), 3.33 (×2) and 3.47 (×2) Å.", "largest_moments_μB": ["Mn 3.49", "W -0.35", "W -0.35", "W -0.29", "W -0.28", "W -0.28", "W -0.28"], "Bader_charges_e": ["Mn +1.04"], "one_electron_levels_in_the_gap_eV": {"HSE06": ["0.43: up, filled, 79% on Se, 13% on Mn, 8% on W", "1.29 (×2): up, empty, 57% on W, 37% on Se, 6% on Mn", "1.45: up, empty, 63% on W, 32% on Se, 5% on Mn", "1.51: up, empty, 65% on Se, 27% on Mn, 7% on W", "0.09: down, filled, 64% on W, 31% on Se, 5% on Mn", "1.93: down, empty, 78% on W, 21% on Se"], "r²SCAN+rVV10 with spin–orbit coupling": ["0.34: filled", "0.70: empty", "0.84: empty", "1.01: empty", "1.12: empty"]}, "nearest_atoms": ["Mn 0.00 0.00 0.00", "Se 1.65 -0.82 1.64", "Se 1.65 -0.82 -1.64", "Se -1.66 -0.83 -1.64", "Se -1.66 -0.82 1.64", "Se 0.00 2.10 -1.66", "Se 0.00 2.11 1.66", "W 1.68 -2.75 0.00", "W -1.69 -2.75 0.00", "W -3.33 0.12 0.00", "W 3.33 0.12 0.00", "W -1.65 3.05 0.00", "W 1.64 3.05 0.00"], "next_states_found": [{"higher_by_eV": {"HSE06": 0.07}, "net_spin_μB": 1, "structure": "One Mn lies 0.11 Å sideways from a site of W, with 6 Se at 2.45 (×2) and 2.48 (×4) Å and 6 W at 3.26 (×2), 3.32 (×2) and 3.45 (×2) Å. Its moments are opposed (a broken-symmetry state), so this isn't a true gap between multiplets."}, {"higher_by_eV": {"HSE06": 0.33}, "net_spin_μB": 3, "structure": "One Mn lies 0.26 Å sideways from a site of W, with 6 Se at 2.43 (×2), 2.49 (×2) and 2.73 (×2) Å and 5 W at 3.10, 3.21, 3.23, 3.48 and 3.50 Å. Its moments are opposed (a broken-symmetry state), so this isn't a true gap between multiplets."}]}, {"charge": -1, "method": "HSE06", "net_spin_μB": 2, "structure": "One Mn lies 0.21 Å sideways from a site of W, with 6 Se at 2.46 (×4) and 2.69 (×2) Å and 6 W at 3.16, 3.20, 3.29, 3.42, 3.46 and 3.56 Å.", "largest_moments_μB": ["Mn 3.50", "W -0.38", "W -0.29", "W -0.26", "W -0.22", "Se -0.11", "Se -0.11"], "Bader_charges_e": ["Mn +1.06"], "one_electron_levels_in_the_gap_eV": {"HSE06": ["0.60: up, filled, 79% on Se, 13% on Mn, 8% on W", "0.73: up, filled, 59% on W, 36% on Se, 5% on Mn", "1.49: up, empty, 60% on W, 33% on Se, 7% on Mn", "1.53: up, empty, 55% on W, 39% on Se, 6% on Mn", "1.73: up, empty, 63% on Se, 29% on Mn, 8% on W", "0.02: down, filled, 63% on W, 31% on Se, 6% on Mn", "0.20: down, filled, 63% on W, 32% on Se, 5% on Mn", "0.42: down, filled, 61% on W, 32% on Se, 7% on Mn"], "r²SCAN+rVV10 with spin–orbit coupling": ["0.18: filled", "0.51: filled", "0.56: filled", "0.98: empty", "1.19: empty", "1.32: empty"]}, "charge_correction_eV": 0.77, "nearest_atoms": ["Mn 0.00 0.00 0.00", "Se 1.48 -1.11 1.61", "Se 1.48 -1.11 -1.62", "Se -0.13 1.82 1.66", "Se -0.13 1.82 -1.66", "Se -1.79 -1.14 1.64", "Se -1.79 -1.14 -1.64", "W 1.51 2.77 0.00", "W 3.19 -0.20 0.00", "W -1.77 2.77 0.00", "W -3.45 -0.22 0.00", "W 1.48 -3.08 0.00", "W -1.77 -3.09 0.00"], "next_states_found": [{"higher_by_eV": {"HSE06": 0.05}, "net_spin_μB": 2, "structure": "One Mn lies 0.13 Å sideways from a site of W, with 6 Se at 2.45 (×4) and 2.48 (×2) Å and 6 W at 3.23 (×2), 3.38 (×2) and 3.44 (×2) Å. Its moments are opposed (a broken-symmetry state), so this isn't a true gap between multiplets."}, {"higher_by_eV": {"HSE06": 0.31}, "net_spin_μB": 4, "structure": "One Mn lies 0.28 Å sideways from a site of W, with 6 Se at 2.42 (×2), 2.48 (×2) and 2.74 (×2) Å and 5 W at 3.09, 3.16, 3.33, 3.46 and 3.54 Å."}]}, {"charge": -2, "method": "HSE06", "net_spin_μB": 3, "structure": "One Mn lies 0.14 Å sideways from a site of W, with 6 Se at 2.46 (×4) and 2.67 (×2) Å and 6 W at 3.26 (×2), 3.29, 3.41 (×2) and 3.52 Å.", "largest_moments_μB": ["Mn 3.64", "W -0.36", "W -0.22", "W 0.09", "Se -0.07", "Se -0.07", "Se -0.06"], "Bader_charges_e": ["Mn +1.09"], "one_electron_levels_in_the_gap_eV": {"HSE06": ["0.76: up, filled, 77% on Se, 15% on Mn, 8% on W", "0.90: up, filled, 56% on W, 38% on Se, 6% on Mn", "0.99: up, filled, 58% on W, 34% on Se, 7% on Mn", "1.68: up, empty, 57% on W, 37% on Se, 5% on Mn", "1.94: up, empty, 63% on Se, 29% on Mn, 8% on W", "0.35: down, filled, 58% on W, 34% on Se, 8% on Mn", "0.40: down, filled, 60% on W, 33% on Se, 7% on Mn", "0.58: down, filled, 60% on W, 33% on Se, 7% on Mn"], "r²SCAN+rVV10 with spin–orbit coupling": ["0.04: filled", "0.19: filled", "0.33: filled", "0.67: filled", "0.74: filled", "0.85: filled", "1.37 (×2): empty"]}, "charge_correction_eV": 3.03, "nearest_atoms": ["Mn 0.00 0.00 0.00", "Se 1.67 -0.82 1.61", "Se 1.67 -0.82 -1.61", "Se -1.60 -0.89 -1.65", "Se -1.60 -0.89 1.65", "Se 0.10 2.10 1.65", "Se 0.10 2.10 -1.65", "W -1.60 -2.84 0.00", "W -3.27 0.04 0.00", "W 1.72 -2.80 0.00", "W 3.40 0.15 0.00", "W -1.52 3.05 0.00", "W 1.78 3.03 0.00"], "next_states_found": [{"higher_by_eV": {"HSE06": 0.04}, "net_spin_μB": 3, "structure": "One Mn lies on a site of W, with 6 Se at 2.46 Å and 6 W at 3.36 Å."}, {"higher_by_eV": {"HSE06": 0.29}, "net_spin_μB": 5, "structure": "One Mn lies 0.25 Å sideways from a site of W, with 6 Se at 2.42 (×2), 2.49 (×2) and 2.74 (×2) Å and 5 W at 3.12, 3.22, 3.29, 3.49 and 3.53 Å."}]}], "lowest_neutral_shapes_of_the_search": [{"method": "r²SCAN+rVV10, roughly, in the small cell", "above_the_lowest_eV": 0.0, "net_spin_μB": 1, "structure": "One Mn lies 0.12 Å sideways from a site of W, with 6 Se at 2.43 (×2) and 2.46 (×4) Å and 6 W at 3.24 (×2), 3.32 (×2) and 3.47 (×2) Å."}, {"method": "r²SCAN+rVV10, roughly, in the small cell", "above_the_lowest_eV": 0.16, "net_spin_μB": 1, "structure": "One Mn lies 0.08 Å along the normal and 0.14 Å sideways from a site of W, with 6 Se at 2.43 (×2), 2.46 (×2), 2.51 and 2.79 Å and 6 W at 3.21 (×2), 3.33 (×2) and 3.46 (×2) Å."}], "run_times": ["r²SCAN+rVV10 single point in our DFT code (48 atoms): 18 s on 4 vCPUs (AMD EPYC).", "r²SCAN+rVV10 rough relaxations of the search, up to eight in turn, in our DFT code, 21 runs (48 atoms): 29 to 2,274 s each on 4 vCPUs (AMD EPYC, Intel Xeon).", "relaxations with a learned potential, and not DFT (48 atoms): 11 s on one shared H100.", "relaxations with the learned potential PET-MAD, and not DFT (48 atoms): 62 s on 16 vCPUs (AMD EPYC).", "r²SCAN+rVV10 single point in our DFT code, 6 runs (108 atoms): 36 to 134 s each on 16 vCPUs (AMD EPYC).", "r²SCAN+rVV10 relaxation in our DFT code, 17 runs (108 atoms): 82 to 333 s each on 16 vCPUs (AMD EPYC, Intel Xeon).", "HSE06 single point in our DFT code (108 atoms): 14 s on one H200.", "HSE06 relaxation in our DFT code, 9 runs (108 atoms): 17 to 24 s each on one H200.", "HSE06 relaxation in our DFT code, 5 runs (108 atoms): 13 to 28 s each on one H100.", "HSE06 search for a lower electronic state in our DFT code, 4 runs (108 atoms): 44 to 54 s each on one H200.", "r²SCAN+rVV10 search for a lower electronic state in our DFT code, 5 runs (108 atoms): 270 to 448 s each on 16 vCPUs (AMD EPYC).", "screened hybrid single point in our DFT code (108 atoms): 24 s on one H100.", "screened hybrid single point with a search for a lower electronic state in our DFT code (108 atoms): 111 s on one H100.", "rev-vdW-DF2 single point in our DFT code (108 atoms): 27 s on 16 vCPUs (AMD EPYC).", "rev-vdW-DF2 relaxation with a search for a lower electronic state in our DFT code, 4 runs (108 atoms): 179 to 255 s each on 16 vCPUs (AMD EPYC).", "r²SCAN+rVV10 spin–orbit single point in our DFT code (108 atoms): 14 s on one H100.", "r²SCAN+rVV10 spin–orbit single point with a search for a lower electronic state in our DFT code (108 atoms): 40 s on one H100.", "screened hybrid single point with a search for a lower electronic state in our DFT code, 3 runs (108 atoms): 100 to 120 s each on one H200.", "r²SCAN+rVV10 spin–orbit single point with a search for a lower electronic state in our DFT code, 3 runs (108 atoms): 34 to 46 s each on one H200."]}